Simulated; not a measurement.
{"formula": "C9H3N3", "space_group": "C2/c", "property": "orbital make-up of the electronic states", "method": {"name": "r²SCAN+rVV10, with Löwdin's projections of the states", "program": "our DFT code", "known_error": "In our tests on 61 crystals, our DFT code and VASP agreed within 0.05 eV on a centre and 1 point on a share nine times in ten, but another choice of orbitals often changes a share by 10 to 60% of itself, and typically moves a centre by 0.1 eV, or by 0.3 for an early metal's d and 0.7 for a metal's p."}, "notes": ["Our DFT code projects the states on free atoms' orbitals, made orthogonal by Löwdin's method, and our own script averages over energy, so counts and shares are approximate.", "A shell's centre is the mean energy of the middle 80% of its filled states, over all its element's atoms, and its marks are the means around their 10% and 90% points. Its count includes its share of the bonds, so a formally empty shell has one too.", "What a shell has below the lowest energy that is counted, as in the 2s bands of N, O and F, is left out, so its count can be short.", "Energies are from the valence-band top, and states are counted down to −12 eV. A shell may have gaps between its marks, so its centre is a mean and needn't be a level. Weight in a distant band can pull a mark far out, and the centre too.", "The shares of the highest filled and the lowest empty state are means over any states that are degenerate with them. Those within 0.3 eV can differ, since a flatter band nearby can outweigh that state.", "The rest of the states lies in shells that aren't named, such as most elements' outer s, or in no orbital, as between the atoms.", "The remaining notes are on the crystal's structure and ground state.", "In a crystal of molecules, the gap in r²SCAN+rVV10 was typically 35 to 45% narrower than by G₀W₀ in our tests."], "structure": {"cell": {"a": 14.027, "b": 8.476, "c": 7.296, "beta": 118.19}, "sites": [["C", "4e", 0, 0.0094, 0.25], ["C", "4e", 0, 0.177, 0.25], ["C", "4e", 0, 0.8673, 0.25], ["C", "8f", 0.0792, 0.4074, 0.3992], ["C", "8f", 0.1663, 0.4913, 0.5593], ["C", "8f", 0.2394, 0.4373, 0.1968], ["H", "4e", 0, 0.7401, 0.25], ["H", "8f", 0.1966, 0.1258, 0.6767], ["N", "4e", 0, 0.4924, 0.25], ["N", "8f", 0.0821, 0.2497, 0.4095]], "relaxed_in": "r²SCAN+rVV10", "starting_structure": "a measured one from the Crystallography Open Database"}, "values": {"filled_shells": {"C 2p": {"electrons_per_atom": 2.7, "centre_eV": -3.48, "lower_mark_eV": -9.4, "upper_mark_eV": -0.3}, "H 1s": {"electrons_per_atom": 0.7, "centre_eV": -6.63, "lower_mark_eV": -9.4, "upper_mark_eV": -5.4}, "N 2p": {"electrons_per_atom": 3.6, "centre_eV": -3.04, "lower_mark_eV": -9.0, "upper_mark_eV": -0.2}}, "shares_within_0.3_eV_of_the_valence_band_top_percent": {"C 2p": 56, "N 2p": 38, "the rest": 6}, "shares_within_0.3_eV_of_the_conduction_band_bottom_percent": {"C 2p": 67, "N 2p": 31, "the rest": 3}, "shares_of_the_highest_filled_state_percent": {"C 2p": 73, "N 2p": 25, "the rest": 2}, "shares_of_the_lowest_empty_state_percent": {"C 2p": 70, "N 2p": 27, "the rest": 3}}, "ground_state": {"method": "r²SCAN+rVV10", "program": "our DFT code", "energy_above_hull_meV_per_atom": 699, "magnetic_order": "none"}, "notes_on_the_results": {"notes": ["The remaining notes are on the crystal's structure and ground state.", "Its volume ends 6% smaller than in the measured structure from which it began. The calculation leaves out thermal and zero-point expansion."]}, "run_times": {"this_property": ["Our DFT code, r²SCAN+rVV10 single point with density of states (30 atoms, 4×4×4 k-mesh, 576-point k-mesh for the density of states): 28 s on 16 vCPUs (AMD EPYC)."]}}